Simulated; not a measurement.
{"formula": "MgAu2Ga", "space_group": "P6_3/mmc", "property": "orbital make-up of the electronic states", "method": {"name": "r²SCAN, with Löwdin's projections of the states", "program": "our DFT code", "known_error": "In our tests on 61 crystals, our DFT code and VASP agreed within 0.05 eV on a centre and 1 point on a share nine times in ten, but another choice of orbitals often changes a share by 10 to 60% of itself, and typically moves a centre by 0.1 eV, or by 0.3 for an early metal's d and 0.7 for a metal's p."}, "notes": ["Our DFT code projects the states on free atoms' orbitals, made orthogonal by Löwdin's method, and our own script averages over energy, so counts and shares are approximate.", "A shell's centre is the mean energy of the middle 80% of its filled states, over all its element's atoms, and its marks are the means around their 10% and 90% points. Its count includes its share of the bonds, so a formally empty shell has one too.", "Energies are from the Fermi level, and states are counted down to −12 eV, or −17 for Ga 4s and Ga 4p. A shell may have gaps between its marks, so its centre is a mean and needn't be a level. Weight in a distant band can pull a mark far out, and the centre too.", "Densities of states are of both spins, and are converged to about 5%, except beside narrow peaks and in dips. Those at the Fermi level are averaged over about 0.1 eV, so beside a steep edge they take in its tail.", "The rest of the states lies in shells that aren't named, such as most elements' outer s, or in no orbital, as between the atoms. Most metals' empty p shells aren't projected on, so their neighbours' counts and shares take in part of that weight.", "These states are calculated without spin–orbit coupling, which would split Au 5d."], "values": {"filled_shells": {"Au 5d": {"electrons_per_atom": 9.7, "centre_eV": -5.23, "lower_mark_eV": -6.6, "upper_mark_eV": -3.6}, "Ga 4s": {"electrons_per_atom": 1.5, "centre_eV": -6.62, "lower_mark_eV": -9.6, "upper_mark_eV": -1.5}, "Ga 4p": {"electrons_per_atom": 2.7, "centre_eV": -3.77, "lower_mark_eV": -7.4, "upper_mark_eV": -0.6}}, "states_at_the_fermi_level_per_eV_per_atom": 0.21, "mean_states_per_eV_per_atom_in_ranges_from_the_fermi_level": {"−1.5 to 0 eV": 0.3, "−0.3 to 0 eV": 0.23, "0 to 0.3 eV": 0.2, "0 to 1.5 eV": 0.23}, "shares_at_the_fermi_level_percent": {"Ga 4p": 46, "Au 5d": 14, "Ga 4s": 9, "the rest": 31}, "states_at_the_fermi_level_per_eV_per_atom_of_its_element": {"Au 5d": 0.061, "Ga 4s": 0.076, "Ga 4p": 0.39}}, "structure": {"cell": {"a": 4.387, "c": 8.68}, "sites": [["Mg", "2c", "1/3", "2/3", 0.25], ["Au", "4f", "1/3", "2/3", 0.5896], ["Ga", "2a", 0, 0, 0]], "relaxed_in": "r²SCAN", "starting_structure": "a measured one from the Crystallography Open Database"}, "ground_state": {"method": "r²SCAN", "program": "our DFT code", "energy_above_hull_meV_per_atom": 0, "magnetic_order": "none"}, "notes_on_the_results": {"notes": ["Within 1.5 eV of the Fermi level the density of states, per eV and atom and averaged over about 0.1 eV, is highest (0.38) at +1.40 eV. Within 1.5 eV of the Fermi level it is lowest (0.16) at +0.80 eV."]}, "run_times": {"this_property": ["Our DFT code, r²SCAN single point with density of states (8 atoms, 324 k-points, 2,312-point k-mesh for the density of states): 20 s on 4 vCPUs (AMD EPYC)."]}}